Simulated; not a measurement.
{"formula": "C6H6BrCdNO3", "space_group": "P-1", "property": "Seebeck coefficient against doping and temperature", "of": {"carriers": "holes"}, "method": {"name": "Boltzmann equation at a constant relaxation time, on HSE06's bands with spin–orbit coupling, as our own script fitted them to its levels and r²SCAN's", "program": "The DFT code and BoltzTraP2 26.3.1", "known_error": "In our only tests with gaps over 1 eV in r²SCAN, on three oxides and TiCoSb, whose gaps reach 2.2 eV, it fell short of all 14 measured coefficients, typically by a third."}, "notes": ["BoltzTraP2 interpolated the bands from 138 k-points that symmetry leaves distinct, and misses further points near the edges by about 2 meV.", "Each mass is that of one parabolic band with as many holes and the same conductivity or Seebeck coefficient.", "The values without an axis are for grains of all orientations side by side. In so low a symmetry the axes are the conductivity's principal ones, which are found anew at each doping and temperature.", "While one sign of carrier conducts, the coefficient depends on how the relaxation time changes with energy, and not on its length. The second set of values has scattering in proportion to the density of states, which in doped crystals missed measurements by more, nearly always falling short, and sometimes had the wrong sign.", "Doping only moves the Fermi level in the static crystal's bands, which is crude at 10²¹ per cm³. Phonon drag and polarons are left out, and whether the crystal can be so doped or so heated isn't calculated.", "The remaining notes are on the crystal's structure and ground state.", "The gap in r²SCAN+rVV10 is typically 20 to 30% too narrow, by our tests."], "caution": "Some of these results are doubtful; see the notes after them.", "values": {"net_doping_per_cm3": [1e+18, 1e+19, 1e+20, 1e+21], "seebeck_coefficient_microvolt_per_K": {"300 K": [735, 537, 339, 141], "600 K": [782, 584, 385, 185], "900 K": [808, 610, 411, 211]}, "seebeck_coefficient_with_scattering_by_density_of_states_microvolt_per_K": {"300 K": [711, 513, 317, 138], "600 K": [781, 583, 384, 188], "900 K": [809, 611, 412, 213]}, "seebeck_coefficient_by_axis_microvolt_per_K": {"best conducting": {"300 K": [727, 529, 331, 139], "600 K": [781, 583, 384, 184], "900 K": [807, 608, 410, 209]}, "second": {"300 K": [738, 539, 341, 140], "600 K": [783, 585, 386, 188], "900 K": [811, 613, 414, 215]}, "third": {"300 K": [754, 556, 356, 149], "600 K": [782, 584, 385, 182], "900 K": [805, 607, 408, 207]}}, "conductivity_over_relaxation_time_1e18_per_ohm_m_s": {"300 K": [0.0038, 0.038, 0.37, 3.2], "600 K": [0.0025, 0.025, 0.24, 2.2], "900 K": [0.0019, 0.019, 0.18, 1.7]}, "conductivity_over_relaxation_time_by_axis_1e18_per_ohm_m_s": {"best conducting": {"300 K": [0.0058, 0.058, 0.57, 4.7], "600 K": [0.0036, 0.036, 0.36, 3.2], "900 K": [0.0027, 0.027, 0.27, 2.5]}, "second": {"300 K": [0.0036, 0.036, 0.35, 3.0], "600 K": [0.0024, 0.024, 0.23, 2.1], "900 K": [0.0018, 0.018, 0.18, 1.7]}, "third": {"300 K": [0.002, 0.02, 0.2, 1.8], "600 K": [0.0014, 0.014, 0.14, 1.3], "900 K": [0.0011, 0.011, 0.1, 0.96]}}, "fermi_level_below_the_valence_band_top_eV": {"300 K": [-0.17, -0.11, -0.05, 0.02], "600 K": [-0.39, -0.27, -0.15, -0.02], "900 K": [-0.62, -0.44, -0.27, -0.08]}, "conductivity_mass_in_electron_masses": {"300 K": [7.4, 7.4, 7.5, 8.9], "600 K": [11, 11, 12, 13], "900 K": [15, 15, 15, 17]}, "seebeck_mass_in_electron_masses": {"300 K": [6.5, 6.5, 6.4, 5.6], "600 K": [4.7, 4.7, 4.6, 4.2], "900 K": [3.8, 3.8, 3.8, 3.5]}, "highest_power_factor_over_relaxation_time_1e10_W_per_m_K2_s": {"300 K": 7.0, "600 K": 7.5, "900 K": 7.6}, "doping_at_that_power_factor_per_cm3": {"300 K": 6e+20, "600 K": 9e+20, "900 K": 1e+21}, "seebeck_coefficient_at_that_power_factor_microvolt_per_K": {"300 K": 190, "600 K": 195, "900 K": 211}, "gap_of_these_bands_eV": 4.68}, "structure": {"cell": {"a": 6.941, "b": 7.99, "c": 8.8, "alpha": 74.05, "beta": 92.03, "gamma": 66.51}, "sites": [["N", "2i", 0.2125, 0.1603, 0.2018], ["H", "2i", 0.1431, 0.2978, 0.3734], ["H", "2i", 0.2928, 0.5952, 0.9436], ["H", "2i", 0.2815, 0.0433, 0.0181], ["H", "2i", 0.3422, 0.3168, 0.8429], ["H", "2i", 0.3486, 0.3775, 0.5287], ["H", "2i", 0.3696, 0.1705, 0.621], ["Cd", "2i", 0.1941, 0.8911, 0.3633], ["C", "2i", 0.1905, 0.306, 0.2564], ["C", "2i", 0.2028, 0.6204, 0.235], ["C", "2i", 0.2215, 0.4637, 0.168], ["C", "2i", 0.267, 0.1652, 0.0565], ["C", "2i", 0.2734, 0.4707, 0.0158], ["C", "2i", 0.2989, 0.3181, 0.9599], ["O", "2i", 0.1876, 0.7769, 0.1428], ["O", "2i", 0.2055, 0.589, 0.3859], ["O", "2i", 0.4346, 0.2587, 0.618], ["Br", "2i", 0.2427, 0.9253, 0.6582]], "relaxed_in": "r²SCAN+rVV10", "starting_structure": "a measured one from the Crystallography Open Database"}, "ground_state": {"method": "r²SCAN+rVV10", "program": "dft", "energy_above_hull_meV_per_atom": 164, "magnetic_order": "none"}, "notes_on_the_results": {"notes": ["The holes are so heavy that they may hop rather than move in bands, which the calculation assumes.", "The bands are r²SCAN's, corrected by a fit to HSE06's own levels at 61 k-points. Near the edges the fit misses a point that is left out of it by about 20 meV, on average.", "The bands have a gap of 4.68 eV, against a gap of 3.67 eV in r²SCAN with spin–orbit coupling.", "Within 0.3 eV of their top, the valence bands have maxima at a point near k = (−0.22, 0.38, 0.21) (2 valleys), at the zone-boundary point k = (0, 0.5, 0.5) (one valley, 0.05 eV lower), at a point near k = (−0.23, 0.25, 0.56) (2 valleys, 0.20 eV lower) and at a point near k = (0.33, −0.07, 0.4) (2 valleys, 0.28 eV lower). Here k is in the reciprocal axes of the conventional cell. Near the valence band's top the fit misses one of HSE06's own levels by 70 meV, so a valley there may be only the fit's, and the holes' masses and coefficients may be well off. Valleys with a barrier of under 15 meV between them count as one.", "The highest power factor is sought among the dopings of 10¹⁷ to 10²¹ per cm³ that give the coefficient the carriers' own sign, and leave the Fermi level within 0.5 eV of the gap. At 900 K it is still rising at one of those limits."]}, "run_times": {"this_property": ["r²SCAN single point, 2 runs (36 atoms): 10 s (24 k-points) and 17 s (120 k-points) on 16 vCPUs (AMD EPYC).", "r²SCAN single point with band energies, 2 runs (36 atoms, 24 k-points): 10 s (bands at 7 k-points) and 14 s (bands at 106 k-points) on 16 vCPUs (AMD EPYC).", "r²SCAN+SOC single point with band energies, 4 runs (36 atoms, 24 k-points): from 19 s (bands at 7 k-points) to 63 s (bands at 95 k-points) on 16 vCPUs (AMD EPYC), summing to 3.2 min.", "Gaussian-process model of a hybrid's correction to the bands, 5 runs: 1 to 3 s each on 4 vCPUs (AMD EPYC), summing to 8 s.", "HSE06+SOC single point with band energies, 5 runs (36 atoms, 12 k-points, light settings): from 77 s to 96 s (both of those: bands at 9 k-points) on 32 vCPUs, summing to 7.1 min.", "BoltzTraP2, band interpolation and Boltzmann transport (36 atoms, 17 bands, 138 irreducible k-points): 4 s on 4 vCPUs (AMD EPYC).", "BoltzTraP2, band interpolation and search for valleys (36 atoms, 17 bands, 138 irreducible k-points): 2 s on 4 vCPUs (AMD EPYC).", "Together these used 4.9 vCPU-hours."]}}